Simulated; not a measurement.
{"formula": "Ti4FeRu", "space_group": "Amm2", "property": "a calculation that gave no result", "of": {"calculation": "a Mössbauer calculation", "settings": {"element": "Fe"}}, "method": {"name": "a Mössbauer calculation, for the crystal as relaxed in r²SCAN", "program": "dft"}, "notes": ["The remaining notes are on the crystal's structure and ground state.", "r²SCAN puts the magnetic metals Cr, Fe and Co too low in energy beside many of their compounds, so one that has been made can seem unstable, most of all where that element is among its competing phases.", "r²SCAN can give a metal moments that are too large, or that the real one lacks, and can choose the wrong order."], "caution": "The crystal's structure or ground state is in some doubt; see the notes after the results.", "structure": {"cell": {"a": 4.393, "b": 3.075, "c": 13.169}, "sites": [["Ti", "2a", 0, 0, 0], ["Ti", "2a", 0, 0, 0.3075], ["Ti", "2b", 0.5, 0, 0.1502], ["Ti", "2b", 0.5, 0, 0.4663], ["Fe", "2a", 0, 0, 0.6505], ["Ru", "2b", 0.5, 0, 0.81]], "relaxed_in": "r²SCAN", "starting_structure": "a calculated one from the Open Quantum Materials Database"}, "ground_state": {"method": "r²SCAN", "program": "dft", "energy_above_hull_meV_per_atom": 28, "magnetic_order": "antiferromagnetic", "kind_of_order_is_decided_in_this_method": false}, "notes_on_the_results": {"notes": ["The electrons settled in another state when they were calculated again.", "The remaining notes are on the crystal's structure and ground state.", "The magnetic order is undecided, since the lowest states are too close to rank with confidence."]}, "run_times": {"this_calculation": ["r²SCAN single point with electric field gradients, 3 runs (12 atoms, 1,056 k-points, spin-polarised): 2.3 to 5.7 min each on 16 vCPUs (AMD EPYC), summing to 11 min."]}}